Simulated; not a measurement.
{"formula": "Sc4TeSe", "space_group": "P2_1/m", "property": "magnetic ground state among collinear orders", "method": {"name": "r²SCAN", "program": "dft", "known_error": "On metals with no moment on V to Ni or in an f shell in our tests, it told rightly whether a magnet has a net moment or is an antiferromagnet in 4 of 7, gave moments to 7 of 18 that have no magnetic order, and made weak magnets' moments several times too large. Its competing phases and elements may have used any of our builds. Put on one zero, their energies agreed within 0.13 meV per atom in nine of ten, but about one magnetic run in fifty ended in another state."}, "notes": ["The moments are spins alone, and a site's is that within a sphere whose radius is about 0.4 of its atom's shortest bond.", "A label such as Sc1 counts that element's sites, in the structure's order.", "The values with spin–orbit coupling rest on a further run, with no atom moved and the spins started along c. All the others leave it out.", "The polarisation is averaged over about 0.1 eV.", "r²SCAN can give a metal moments that are too large, or that the real one lacks, and can choose the wrong order."], "caution": "Some of these results are doubtful; see the notes after them.", "structure": {"cell": {"a": 6.313, "b": 5.828, "c": 7.597, "beta": 107.62}, "sites": [["Sc", "2e", 0.0926, 0.25, 0.3919], ["Sc", "2e", 0.127, 0.25, 0.9113], ["Sc", "4f", 0.4995, 0.4999, 0.7028], ["Te", "2e", 0.7204, 0.25, 0.0518], ["Se", "2e", 0.8034, 0.25, 0.582]], "relaxed_in": "r²SCAN", "starting_structure": "a calculated one from the Alexandria database"}, "values": {"magnetic_order": "ferromagnetic", "kind_of_order_is_decided_in_this_method": false, "net_moment_μB_per_formula_unit": 1.68, "magnetisation_T": 0.15, "site_moments_μB": {"Sc1": 0.1, "Sc2": 0.14, "Sc3": 0.37}, "spin_polarisation_at_fermi_level_percent": 0, "with_spin_orbit": {"sizes_of_spin_moments_μB": {"Sc": {"from": 0.1, "to": 0.37}}, "net_spin_moment_μB_per_formula_unit": 1.64}, "without_it_on_the_same_k_points": {"sizes_of_spin_moments_μB": {"Sc": {"from": 0.1, "to": 0.37}}, "net_spin_moment_μB_per_formula_unit": 1.64}, "list_of_orders": [{"order": "parallel spins", "energy_meV_per_magnetic_atom": 0}, {"order": "spins opposed in none of the Sc3–Sc3 pairs at 3.08 Å, all at 4.51 Å and none at 6.12 Å", "energy_meV_per_magnetic_atom": 0.7}, {"order": "spins opposed in none of the Sc3–Sc3 pairs at 3.08 Å, all at 4.51 Å and all at 6.12 Å", "energy_meV_per_magnetic_atom": 4.9}, {"order": "spins opposed in none of the Sc3–Sc3 pairs at 3.08 Å, none at 4.51 Å and all at 6.12 Å", "energy_meV_per_magnetic_atom": 5.2}]}, "ground_state": {"method": "r²SCAN", "program": "dft", "energy_above_hull_meV_per_atom": 103}, "notes_on_the_results": {"notes": ["By their coarse meshes of k-points, the list's energies can be several meV off.", "The magnetic order is undecided, since the lowest states are too close to rank with confidence. One of them has opposed spins and no net moment, and the values are for another.", "This is the lowest state found from 20 collinear starts. The list's distances and energies, per magnetic atom, are from rougher runs with fewer k-points, on the structure relaxed from parallel spins. With the two compared states relaxed and with the full k-points, the best other state lies 0.6 meV per magnetic atom higher. The list leaves out further states, from +14.3 up. The atoms that count as magnetic here are half of the Sc."]}}